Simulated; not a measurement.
{"series": "recombinative desorption, as the reaction changes (crystal: Si; face: (001)-2×1; cover of the other sites: none; site: neighbouring atoms of two dimers in one row; a guest atom: with one P atom just under the site)", "what_changes": "the reaction", "about": "These values are gathered from the members' own records, and the series may have further members that aren't given here. A pair of members is compared in the methods that have both. The methods disagree on it if two put it in opposite orders, each by more than any stated margin, and it's otherwise too close to tell if one is within that margin. Signs are counted likewise. A percentage is null where the mean size is within the margin. Agreement between methods doesn't show that they're right.", "quantities": [{"quantity": "the largest rise on the whole way from the reactants to the products, any desorption included, in eV", "methods_and_checks": ["Plane-wave PAW DFT on slabs in the DFT code, with no zero-point terms. A learned potential proposed the structures, r²SCAN+rVV10 converged them, and any other method is a single point on those. This sort of step missed our check against measurements. Against 6 measured barriers to the desorption of H₂ from Si, Ge and diamond, and of HCl and HBr from Ge, with zero-point terms added and the lowest of our mechanisms for each, r²SCAN+rVV10 was off by 0.33 eV on average (15% of their mean size), and too high in 4. On the same structures the error was 0.34 eV (15%) in HSE06-D3(BJ), 0.43 eV (19%) in rev-vdW-DF2, 0.49 eV (21%) in RPBE. Of 8 differences over 0.3 eV between those cases, r²SCAN+rVV10 had the right sign in 8, and was off by 0.63 eV (39%) on average. Most of the references rest on desorption peaks with an assumed prefactor, and are uncertain by about 15%. The largest misses, on diamond, are each for one mechanism. RPBE has no dispersion term, so can put a state that dispersion binds, as it does a large adsorbed molecule, far too high. The methods' agreement is therefore also counted without it."], "members": [{"member": "Cl* + H* → HCl(g), at neighbouring atoms of two dimers in one row (Si–Cl and Si–H)", "note": "No saddle was found. The program warned of one of its states in HSE06-D3(BJ).", "r²SCAN+rVV10": 2.93, "HSE06-D3(BJ)": 2.91, "rev-vdW-DF2": 2.63, "RPBE": 2.28}, {"member": "H* + H* → H₂(g), at neighbouring atoms of two dimers in one row (Si–H and Si–H)", "note": "Its own record lists a doubt. In one of its states a bare dimer is flat, and the methods disagree on what that costs. The program warned of one of its states in rev-vdW-DF2 and RPBE.", "r²SCAN+rVV10": 2.42, "HSE06-D3(BJ)": 2.45, "rev-vdW-DF2": 2.35, "RPBE": 2.4}], "agreement": {"margin": 0.03, "all methods but RPBE": {"on_each_member's_sign": {"agree": 2, "disagree": 0}, "on_each_pair's_order": {"agree": 1, "disagree": 0}}, "all methods": {"on_each_member's_sign": {"agree": 2, "disagree": 0}, "on_each_pair's_order": {"agree": 0, "disagree": 1}}, "HSE06-D3(BJ) against r²SCAN+rVV10": {"on_each_member's_sign": {"agree": 2, "disagree": 0}, "on_each_pair's_order": {"agree": 1, "disagree": 0}, "mean_difference": 0.005, "mean_absolute_difference_as_percent_of_the_mean_size": 0.9, "mean_absolute_difference_in_changes_between_members_as_percent_of_their_mean_size": 9.8}, "rev-vdW-DF2 against r²SCAN+rVV10": {"on_each_member's_sign": {"agree": 2, "disagree": 0}, "on_each_pair's_order": {"agree": 1, "disagree": 0}, "mean_difference": -0.185, "mean_absolute_difference_as_percent_of_the_mean_size": 6.9, "mean_absolute_difference_in_changes_between_members_as_percent_of_their_mean_size": 45.1}, "RPBE against r²SCAN+rVV10": {"on_each_member's_sign": {"agree": 2, "disagree": 0}, "on_each_pair's_order": {"agree": 0, "disagree": 1}, "mean_difference": -0.335, "mean_absolute_difference_as_percent_of_the_mean_size": 12.5, "mean_absolute_difference_in_changes_between_members_as_percent_of_their_mean_size": 123.5}}}, {"quantity": "the reaction energy, in eV", "methods_and_checks": ["Plane-wave PAW DFT on slabs in the DFT code, with no zero-point terms. A learned potential proposed the structures, r²SCAN+rVV10 converged them, and any other method is a single point on those. This sort of step missed our check against measurements. Against 6 measured barriers to the desorption of H₂ from Si, Ge and diamond, and of HCl and HBr from Ge, with zero-point terms added and the lowest of our mechanisms for each, r²SCAN+rVV10 was off by 0.33 eV on average (15% of their mean size), and too high in 4. On the same structures the error was 0.34 eV (15%) in HSE06-D3(BJ), 0.43 eV (19%) in rev-vdW-DF2, 0.49 eV (21%) in RPBE. Of 8 differences over 0.3 eV between those cases, r²SCAN+rVV10 had the right sign in 8, and was off by 0.63 eV (39%) on average. Most of the references rest on desorption peaks with an assumed prefactor, and are uncertain by about 15%. The largest misses, on diamond, are each for one mechanism. RPBE has no dispersion term, so can put a state that dispersion binds, as it does a large adsorbed molecule, far too high. The methods' agreement is therefore also counted without it."], "members": [{"member": "Cl* + H* → HCl(g), at neighbouring atoms of two dimers in one row (Si–Cl and Si–H)", "note": "The program warned of one of its states in HSE06-D3(BJ).", "r²SCAN+rVV10": 2.93, "HSE06-D3(BJ)": 2.91, "rev-vdW-DF2": 2.63, "RPBE": 2.28}, {"member": "H* + H* → H₂(g), at neighbouring atoms of two dimers in one row (Si–H and Si–H)", "note": "Its own record lists a doubt. In one of its states a bare dimer is flat, and the methods disagree on what that costs. The program warned of one of its states in HSE06-D3(BJ).", "r²SCAN+rVV10": 2.06, "HSE06-D3(BJ)": 2.06, "rev-vdW-DF2": 1.75, "RPBE": 1.62}], "agreement": {"margin": 0.03, "all methods but RPBE": {"on_each_member's_sign": {"agree": 2, "disagree": 0}, "on_each_pair's_order": {"agree": 1, "disagree": 0}}, "all methods": {"on_each_member's_sign": {"agree": 2, "disagree": 0}, "on_each_pair's_order": {"agree": 1, "disagree": 0}}, "HSE06-D3(BJ) against r²SCAN+rVV10": {"on_each_member's_sign": {"agree": 2, "disagree": 0}, "on_each_pair's_order": {"agree": 1, "disagree": 0}, "mean_difference": -0.01, "mean_absolute_difference_as_percent_of_the_mean_size": 0.4, "mean_absolute_difference_in_changes_between_members_as_percent_of_their_mean_size": 2.3}, "rev-vdW-DF2 against r²SCAN+rVV10": {"on_each_member's_sign": {"agree": 2, "disagree": 0}, "on_each_pair's_order": {"agree": 1, "disagree": 0}, "mean_difference": -0.305, "mean_absolute_difference_as_percent_of_the_mean_size": 12.2, "mean_absolute_difference_in_changes_between_members_as_percent_of_their_mean_size": 1.1}, "RPBE against r²SCAN+rVV10": {"on_each_member's_sign": {"agree": 2, "disagree": 0}, "on_each_pair's_order": {"agree": 1, "disagree": 0}, "mean_difference": -0.545, "mean_absolute_difference_as_percent_of_the_mean_size": 21.8, "mean_absolute_difference_in_changes_between_members_as_percent_of_their_mean_size": 24.1}}}]}